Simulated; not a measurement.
{"material": "amorphous SiO₂/largely crystalline HfO₂ with an oxide layer of 50% Li and 50% P", "family": "dipole layers between amorphous silica and largely crystalline hafnia", "design": {"dopant": "Li", "codopant": "P", "share": 50}, "added_cations_1e14_per_cm2": {"Li": 3.63, "P": 3.63}, "method": "Learned potentials made this structure. NEP89 quenched the two films, and PET-MAD relaxed them, and then, with every mass set to 25 u, melted the middle of the stack at 5000 K, held it at 3200 K for 4.5 ps, cooled it to 1400 K in 9 ps and then to 100 K, and relaxed it. r²SCAN at 500 eV (PAW, Γ point, dipole correction) then relaxed it for up to 12 steps, towards 0.12 eV/Å. Atoms tagged 0 stayed where the potentials put them, and those tagged 2 moved as one body. The undoped stacks' and crystalline oxides' values were calculated beforehand in the DFT code, with the same PAW files. A threshold shift is the vacuum step of a blank, which is the same stack with a layer of HfO₂, less this stack's. In trials with P alone, no chain of bonds joined the silica to the hafnia in 3 of 16 cells. The shift of such a cell is that of two separate faces with the oxide between them, and not of a bonded gate stack.", "check_against_measurements": "This method missed its check: for six elements, differences between mean shifts were 0.32 V off, where 0.25 was allowed and predicting no change gives 0.44. That supports a large change's direction, and not its size. The other quantities are unchecked. No measured shift was compared for Li. No measured shift was compared for P.", "limits": "There is no silicon channel, gate metal or fixed charge, and the layer was put at the interface by hand. The potentials have no explicit long-range electrostatics. PET-MAD's energies favour large dipoles more than r²SCAN's do, so it probably exaggerates differences between layers. The slab's free faces can set its gap. The melt's height is fixed by an assumed volume for each oxide, which the added thickness mostly repeats.", "note": "This is one small glass. Its step scatters from glass to glass by 0.6 to 1.2 V, depending on the layer, so only the mean of many is a prediction. A state's shares are as the DFT code divides it among the atoms, and another division would give other shares.", "zero_of_the_shifts": "The blank only adds HfO₂ to HfO₂, which should shift nothing, yet its vacuum step lies 0.26 ± 0.05 V from that of the stack with no layer, for an unknown cause. So the zero of these shifts is unsure by about that much, and those from the blank were mostly more negative than the measured ones.", "threshold_shift_of_all_cells_V": {"mean": -0.717, "standard_error": 0.1, "cells": 127, "mean_from_the_stack_with_no_layer": -0.445}, "r2SCAN": {"vacuum_step_hafnia_less_silica_eV": -0.504, "slab_gap_eV": 4.424, "highest_filled_state_shares": {"Si": 0.04, "O": 0.93, "Hf": 0.0, "P": 0.0, "Li": 0.02}, "lowest_empty_state_shares": {"Si": 0.0, "O": 0.39, "Hf": 0.61, "P": 0.0, "Li": 0.0}, "threshold_shift_V": -1.29, "largest_force_left_eV_per_angstrom": 0.118, "dopants": {"Li": {"effective_coordination_number": 3.43, "oxygen_bond_angstrom": 2.031, "share_of_its_oxygens_on_Si": 0.58, "share_of_its_oxygens_on_Hf": 0.25}, "P": {"effective_coordination_number": 3.95, "oxygen_bond_angstrom": 1.541, "share_of_its_oxygens_on_Si": 0.0, "share_of_its_oxygens_on_Hf": 0.88}}, "Si_O_Si_bridges": 48, "oxygens_on_one_Si": 1, "O_O_bonds": 0}, "structure_from_the_learned_potentials": {"cell_angstrom": [10.5, 10.5, 29.0], "elements": "Si O O Si O O Si O O O O O O O O O O O Si Si O Si O O O O Si Si O O Si O O Si Si O Si O Si Si O O O O Si Si O O O O O O O Si Si O O O Si Si Si O O Si O O O Si O O O Si O O O O Hf O O O O Hf O O O O Hf O O O O O O Hf O Hf O O Hf O O O O Hf Hf Hf Hf Hf O Hf Hf Hf Hf O Hf Hf Hf O Hf O O O O Hf O Hf O O O O O O O O O O Hf O O Hf O Hf O O P O O Li O O O O P O Li O P Li O P O O O Li", "tags": "00100110100011011001000010011011101100100111100001101101110010010111010111121121111211222212122221221222112121112122112211122111221212221122211211111111111111111111", "positions_angstrom": [[9.808, 4.388, 6.128], [6.827, 3.411, 7.921], [9.831, 6.206, 12.013], [0.954, 9.727, 6.575], [6.502, 7.398, 5.579], [4.948, 6.608, 9.943], [2.968, 4.508, 9.315], [2.878, 5.903, 8.484], [8.548, 7.261, 9.898], [0.759, 0.532, 5.589], [5.803, 4.938, 6.131], [9.678, 7.114, 7.583], [5.428, 5.413, 12.324], [4.518, 0.964, 11.656], [9.866, 4.404, 7.742], [3.104, 8.334, 9.418], [9.834, 0.964, 12.075], [4.779, 7.23, 7.416], [6.358, 0.833, 6.563], [8.868, 10.433, 11.255], [8.28, 4.0, 5.733], [10.03, 7.358, 6.02], [0.396, 3.266, 5.635], [7.738, 0.859, 7.462], [6.451, 4.289, 10.247], [0.888, 8.255, 5.894], [6.811, 3.658, 6.325], [9.97, 7.391, 10.857], [2.689, 9.817, 11.494], [4.859, 0.7, 7.279], [0.106, 4.746, 9.18], [3.353, 7.249, 11.866], [6.186, 2.725, 12.358], [3.263, 0.778, 7.713], [5.78, 3.259, 9.165], [3.337, 4.779, 10.88], [3.914, 7.117, 8.759], [10.159, 9.804, 7.597], [6.047, 1.374, 11.385], [6.037, 6.415, 6.774], [4.265, 3.652, 8.74], [0.023, 3.539, 12.435], [6.036, 1.815, 9.808], [1.493, 3.866, 9.184], [4.284, 6.036, 11.329], [0.844, 1.93, 6.44], [7.196, 6.24, 7.933], [6.655, 10.052, 5.582], [10.175, 5.834, 5.453], [1.884, 1.798, 11.535], [0.322, 6.231, 9.684], [2.39, 1.992, 7.003], [0.934, 8.103, 11.019], [3.035, 0.794, 10.98], [7.415, 8.677, 5.976], [9.205, 8.886, 11.517], [9.426, 4.188, 10.212], [3.17, 0.918, 9.342], [9.21, 0.554, 8.109], [8.287, 7.394, 8.351], [0.563, 1.96, 12.551], [6.299, 2.237, 5.718], [8.869, 8.301, 5.332], [2.489, 8.332, 10.96], [10.222, 1.77, 7.64], [7.989, 4.54, 12.414], [7.274, 0.356, 11.647], [6.508, 4.263, 11.894], [7.6, 8.695, 7.618], [9.007, 0.366, 9.68], [2.43, 9.941, 7.243], [9.511, 4.629, 11.824], [6.154, 0.153, 19.982], [8.227, 5.53, 17.759], [6.219, 5.915, 19.957], [6.248, 8.977, 23.657], [7.436, 6.079, 16.034], [0.18, 7.648, 17.448], [2.75, 8.979, 23.659], [2.854, 2.717, 19.808], [9.884, 7.84, 19.865], [9.594, 9.359, 18.481], [0.945, 1.67, 14.059], [4.495, 6.574, 21.654], [4.232, 1.745, 15.106], [9.326, 9.272, 16.236], [4.493, 2.576, 23.231], [9.746, 6.538, 23.616], [0.997, 9.298, 21.846], [2.747, 3.724, 23.668], [9.292, 6.866, 15.399], [6.244, 1.283, 23.602], [0.979, 10.154, 18.011], [2.747, 10.414, 22.125], [0.989, 1.328, 21.646], [6.249, 10.414, 22.129], [4.493, 1.323, 21.645], [7.844, 8.168, 18.55], [9.748, 10.418, 22.132], [9.748, 8.981, 23.663], [9.728, 5.262, 19.942], [4.498, 9.296, 21.84], [7.997, 1.327, 21.649], [4.498, 7.83, 23.235], [1.128, 1.234, 19.481], [7.759, 1.599, 19.448], [0.994, 2.576, 23.236], [4.404, 6.791, 19.536], [6.242, 3.725, 23.658], [0.958, 6.623, 19.525], [9.859, 3.906, 18.183], [2.631, 3.947, 18.276], [8.0, 7.83, 23.236], [3.811, 1.86, 17.602], [6.245, 5.164, 22.134], [2.746, 5.165, 22.141], [6.476, 9.234, 17.538], [6.092, 2.672, 19.48], [0.998, 7.832, 23.24], [9.745, 1.285, 23.606], [2.483, 7.782, 18.878], [2.8, 0.173, 20.006], [6.713, 7.902, 16.132], [9.747, 5.168, 22.142], [8.0, 6.576, 21.653], [2.194, 8.691, 17.065], [5.043, 8.353, 18.55], [9.602, 2.558, 19.605], [7.998, 4.05, 21.848], [8.001, 9.299, 21.843], [2.74, 5.439, 20.01], [2.747, 6.537, 23.612], [9.734, 3.683, 16.078], [2.743, 1.283, 23.596], [0.996, 4.051, 21.854], [6.25, 6.534, 23.606], [8.122, 6.536, 19.568], [9.874, 0.109, 20.027], [4.492, 4.047, 21.843], [7.995, 2.578, 23.235], [9.744, 3.727, 23.668], [4.537, 1.442, 19.611], [1.028, 5.173, 18.1], [0.993, 6.579, 21.658], [8.352, 2.998, 15.988], [8.016, 0.125, 18.093], [5.645, 0.446, 16.738], [2.42, 2.516, 14.817], [1.061, 2.654, 17.954], [0.988, 8.354, 15.327], [4.275, 5.448, 17.97], [3.116, 4.466, 16.162], [4.015, 5.698, 16.406], [5.356, 5.66, 15.711], [7.956, 4.672, 9.02], [8.084, 2.778, 17.532], [10.139, 8.002, 15.971], [9.952, 0.818, 14.934], [8.238, 1.746, 15.167], [4.238, 0.961, 16.387], [3.297, 7.046, 16.28], [3.312, 10.209, 16.373], [7.329, 4.034, 15.426], [6.209, 2.264, 14.539]]}, "structure_after_r2SCAN": {"cell_angstrom": [10.5, 10.5, 29.0], "elements": "Si O O Si O O Si O O O O O O O O O O O Si Si O Si O O O O Si Si O O Si O O Si Si O Si O Si Si O O O O Si Si O O O O O O O Si Si O O O Si Si Si O O Si O O O Si O O O Si O O O O Hf O O O O Hf O O O O Hf O O O O O O Hf O Hf O O Hf O O O O Hf Hf Hf Hf Hf O Hf Hf Hf Hf O Hf Hf Hf O Hf O O O O Hf O Hf O O O O O O O O O O Hf O O Hf O Hf O O P O O Li O O O O P O Li O P Li O P O O O Li", "tags": "00100110100011011001000010011011101100100111100001101101110010010111010111121121111211222212122221221222112121112122112211122111221212221122211211111111111111111111", "positions_angstrom": [[9.808, 4.388, 6.128], [6.827, 3.411, 7.921], [9.841, 6.211, 12.002], [0.954, 9.727, 6.575], [6.502, 7.398, 5.579], [4.947, 6.604, 9.937], [2.967, 4.509, 9.316], [2.878, 5.903, 8.484], [8.548, 7.262, 9.894], [0.759, 0.532, 5.589], [5.803, 4.938, 6.131], [9.678, 7.114, 7.583], [5.438, 5.425, 12.308], [4.518, 0.961, 11.635], [9.866, 4.404, 7.742], [3.106, 8.335, 9.414], [9.833, 0.969, 12.062], [4.779, 7.23, 7.416], [6.358, 0.833, 6.563], [8.864, 10.444, 11.251], [8.28, 4.0, 5.733], [10.03, 7.358, 6.02], [0.396, 3.266, 5.635], [7.738, 0.859, 7.462], [6.459, 4.305, 10.228], [0.888, 8.255, 5.894], [6.811, 3.658, 6.325], [9.973, 7.395, 10.85], [2.684, 9.822, 11.488], [4.859, 0.7, 7.279], [0.109, 4.744, 9.178], [3.352, 7.257, 11.859], [6.167, 2.743, 12.312], [3.263, 0.778, 7.713], [5.781, 3.268, 9.163], [3.337, 4.785, 10.879], [3.914, 7.117, 8.759], [10.159, 9.804, 7.597], [6.042, 1.374, 11.366], [6.037, 6.415, 6.774], [4.265, 3.652, 8.74], [0.04, 3.547, 12.398], [6.036, 1.821, 9.793], [1.496, 3.863, 9.175], [4.283, 6.045, 11.328], [0.844, 1.93, 6.44], [7.196, 6.24, 7.933], [6.655, 10.052, 5.582], [10.175, 5.834, 5.453], [1.878, 1.803, 11.511], [0.322, 6.232, 9.671], [2.39, 1.992, 7.003], [0.932, 8.112, 10.995], [3.031, 0.795, 10.975], [7.415, 8.677, 5.976], [9.203, 8.896, 11.494], [9.423, 4.195, 10.202], [3.169, 0.919, 9.337], [9.21, 0.554, 8.109], [8.287, 7.394, 8.351], [0.562, 1.966, 12.537], [6.299, 2.237, 5.718], [8.869, 8.301, 5.332], [2.488, 8.338, 10.955], [10.222, 1.77, 7.64], [7.993, 4.554, 12.39], [7.27, 0.361, 11.628], [6.513, 4.278, 11.873], [7.6, 8.695, 7.618], [9.008, 0.376, 9.676], [2.43, 9.941, 7.243], [9.52, 4.638, 11.812], [6.05, 0.137, 19.554], [8.107, 5.643, 17.345], [6.108, 5.908, 19.554], [6.146, 8.974, 23.261], [7.319, 6.138, 15.625], [0.047, 7.672, 17.014], [2.648, 8.977, 23.263], [2.742, 2.728, 19.432], [9.807, 7.844, 19.448], [9.494, 9.377, 18.089], [0.925, 1.69, 14.044], [4.393, 6.571, 21.259], [4.175, 1.772, 14.776], [9.233, 9.341, 15.834], [4.391, 2.573, 22.835], [9.644, 6.535, 23.22], [0.894, 9.296, 21.45], [2.644, 3.722, 23.272], [9.15, 6.951, 14.963], [6.142, 1.28, 23.206], [0.884, 10.177, 17.612], [2.645, 10.411, 21.73], [0.887, 1.325, 21.25], [6.146, 10.412, 21.733], [4.39, 1.321, 21.249], [7.689, 8.288, 18.355], [9.646, 10.415, 21.736], [9.646, 8.979, 23.268], [9.615, 5.271, 19.541], [4.396, 9.294, 21.444], [7.895, 1.324, 21.254], [4.396, 7.827, 22.84], [1.029, 1.242, 19.082], [7.668, 1.621, 19.066], [0.892, 2.573, 22.84], [4.293, 6.778, 19.146], [6.139, 3.722, 23.263], [0.859, 6.622, 19.137], [9.768, 3.928, 17.818], [2.531, 3.954, 17.899], [7.897, 7.828, 22.84], [3.597, 1.912, 17.224], [6.143, 5.162, 21.739], [2.643, 5.163, 21.745], [6.341, 9.296, 17.294], [5.976, 2.674, 19.11], [0.895, 7.829, 22.845], [9.643, 1.283, 23.21], [2.354, 7.771, 18.454], [2.697, 0.174, 19.612], [6.616, 7.931, 15.912], [9.645, 5.165, 21.746], [7.898, 6.573, 21.258], [2.077, 8.702, 16.654], [4.872, 8.378, 18.206], [9.506, 2.577, 19.238], [7.895, 4.047, 21.453], [7.899, 9.296, 21.447], [2.647, 5.437, 19.614], [2.645, 6.534, 23.216], [9.559, 3.8, 15.704], [2.64, 1.28, 23.201], [0.894, 4.049, 21.458], [6.148, 6.532, 23.21], [8.004, 6.563, 19.18], [9.779, 0.115, 19.633], [4.39, 4.044, 21.448], [7.893, 2.576, 22.84], [9.642, 3.724, 23.272], [4.433, 1.441, 19.213], [0.932, 5.188, 17.704], [0.891, 6.576, 21.262], [8.212, 3.055, 15.655], [7.946, 0.177, 17.695], [5.498, 0.541, 16.549], [2.38, 2.736, 14.678], [0.94, 2.682, 17.572], [0.87, 8.399, 14.901], [4.158, 5.466, 17.547], [3.005, 4.47, 15.741], [3.887, 5.717, 15.989], [5.217, 5.727, 15.28], [7.97, 4.662, 8.999], [7.979, 2.829, 17.2], [10.023, 8.06, 15.549], [9.834, 0.764, 14.778], [8.138, 1.79, 14.851], [4.11, 0.994, 16.058], [3.137, 7.044, 15.868], [3.232, 10.219, 16.003], [7.125, 4.036, 15.128], [6.037, 2.391, 14.368]]}, "run_times": ["melt and quench of 2 cells with the learned potential PET-MAD, 64 runs (164 atoms): 2,331 to 5,961 s each on 4 vCPUs (AMD EPYC, Intel Xeon).", "r²SCAN relaxation, 128 runs (164 atoms): 110 to 1,378 s each on 16 vCPUs (AMD EPYC, Intel Xeon).", "HSE06 single point, 4 runs (164 atoms): 411 to 694 s each on 16 vCPUs (AMD EPYC, Intel Xeon)."]}